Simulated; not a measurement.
{"material": "amorphous SiO₂/largely crystalline HfO₂ with an oxide layer of 75% Lu and 25% Al", "family": "dipole layers between amorphous silica and largely crystalline hafnia", "design": {"dopant": "Al", "codopant": "Lu", "share": 75}, "added_cations_1e14_per_cm2": {"Al": 1.81, "Lu": 5.44}, "method": "Learned potentials made this structure. NEP89 quenched the two films, and PET-MAD relaxed them, and then, with every mass set to 25 u, melted the middle of the stack at 5000 K, held it at 3200 K for 4.5 ps, cooled it to 1400 K in 9 ps and then to 100 K, and relaxed it. r²SCAN at 500 eV (PAW, Γ point, dipole correction) then relaxed it for up to 12 steps, towards 0.12 eV/Å. Atoms tagged 0 stayed where the potentials put them, and those tagged 2 moved as one body. The undoped stacks' and crystalline oxides' values were calculated beforehand in the DFT code, with the same PAW files. A threshold shift is the vacuum step of a blank, which is the same stack with a layer of HfO₂, less this stack's.", "check_against_measurements": "This method missed its check: for six elements, differences between mean shifts were 0.32 V off, where 0.25 was allowed and predicting no change gives 0.44. That supports a large change's direction, and not its size. The other quantities are unchecked. Measured with Al alone, in other stacks: +40 mV for each 10¹⁴/cm² (Suarez-Segovia et al., IEEE Electron Device Letters), and +0.12 V for 0.56 nm of its oxide (Zheng et al., IEEE Transactions on Electron Devices, 2022). No measured shift was compared for Lu.", "limits": "There is no silicon channel, gate metal or fixed charge, and the layer was put at the interface by hand. The potentials have no explicit long-range electrostatics. PET-MAD's energies favour large dipoles more than r²SCAN's do, so it probably exaggerates differences between layers. The slab's free faces can set its gap. The melt's height is fixed by an assumed volume for each oxide, which the added thickness mostly repeats.", "note": "This is one small glass. Its step scatters from glass to glass by 0.6 to 1.2 V, depending on the layer, so only the mean of many is a prediction. A state's shares are as the DFT code divides it among the atoms, and another division would give other shares.", "zero_of_the_shifts": "The blank only adds HfO₂ to HfO₂, which should shift nothing, yet its vacuum step lies 0.26 ± 0.05 V from that of the stack with no layer, for an unknown cause. So the zero of these shifts is unsure by about that much, and those from the blank were mostly more negative than the measured ones. This layer's mean shift is negative from the blank and positive from the stack with no layer, so the calculation doesn't show which way it moves a threshold.", "threshold_shift_of_all_cells_V": {"mean": -0.116, "standard_error": 0.075, "cells": 128, "mean_from_the_stack_with_no_layer": 0.149}, "r2SCAN": {"vacuum_step_hafnia_less_silica_eV": -1.885, "slab_gap_eV": 3.81, "highest_filled_state_shares": {"Si": 0.02, "O": 0.75, "Hf": 0.01, "Lu": 0.23, "Al": 0.0}, "lowest_empty_state_shares": {"Si": 0.0, "O": 0.4, "Hf": 0.6, "Lu": 0.0, "Al": 0.0}, "threshold_shift_V": -0.257, "largest_force_left_eV_per_angstrom": 0.08, "dopants": {"Al": {"effective_coordination_number": 4.41, "oxygen_bond_angstrom": 1.82, "share_of_its_oxygens_on_Si": 0.33, "share_of_its_oxygens_on_Hf": 0.78}, "Lu": {"effective_coordination_number": 5.37, "oxygen_bond_angstrom": 2.212, "share_of_its_oxygens_on_Si": 0.4, "share_of_its_oxygens_on_Hf": 0.7}}, "Si_O_Si_bridges": 40, "oxygens_on_one_Si": 16, "O_O_bonds": 0}, "structure_from_the_learned_potentials": {"cell_angstrom": [10.5, 10.5, 29.0], "elements": "Si Si O O O Si O Si Si O O Si O O Si O O O O O O Si O O Si Si Si Si O O O Si O O O O Si O Si O O O O O Si O O O Si O O Si O Si O O Si O O O Si O Si O O O O O Si O Si O Hf O Hf O O O O O O O O O Hf Hf Hf Hf O O O O O O O Hf Hf Hf O O O O O Hf Hf O O O O Hf O Hf O O O Hf O Hf Hf O Hf O O Hf O O O O Hf Hf Hf O Hf O O O O O Hf O Hf O O O O Lu Lu O Al Lu O O Lu O O O O Lu O O O Lu Al O", "tags": "11010011101110000100101101000010011000100000001101111100010111110011101111111111112121212122211211222122222122221212212212121221212111212111122211111111111111111111", "positions_angstrom": [[7.31, 4.491, 16.299], [5.727, 7.523, 9.531], [6.332, 1.3, 5.207], [1.534, 4.945, 12.541], [5.314, 8.679, 8.415], [4.929, 1.329, 6.061], [3.883, 2.322, 11.469], [8.88, 3.762, 10.458], [0.452, 7.927, 15.258], [9.841, 3.925, 6.934], [4.566, 4.558, 12.71], [7.449, 1.798, 11.93], [9.99, 0.409, 9.59], [1.359, 10.039, 5.454], [8.41, 9.022, 7.401], [3.289, 8.158, 5.634], [5.456, 6.79, 6.43], [9.872, 5.016, 10.746], [3.045, 9.826, 7.647], [9.927, 9.384, 6.972], [4.421, 6.496, 10.0], [8.284, 3.799, 7.396], [9.823, 2.502, 10.987], [0.536, 8.62, 13.671], [10.483, 0.13, 6.099], [9.971, 8.075, 12.445], [7.74, 1.018, 5.981], [6.879, 6.454, 7.125], [4.402, 2.863, 6.141], [0.426, 1.409, 6.969], [1.79, 1.244, 10.395], [3.821, 6.833, 6.413], [3.861, 0.31, 5.371], [3.848, 2.72, 14.233], [0.782, 2.475, 18.099], [8.003, 7.577, 6.796], [0.567, 2.962, 7.36], [3.082, 6.84, 7.891], [0.332, 1.717, 10.008], [7.867, 2.301, 6.968], [8.279, 9.181, 8.993], [9.19, 0.723, 5.228], [6.716, 6.516, 8.744], [3.444, 5.372, 5.787], [4.472, 10.071, 8.42], [1.948, 3.514, 6.786], [8.395, 1.246, 13.069], [4.135, 0.094, 9.924], [2.856, 9.693, 6.016], [0.439, 7.154, 11.535], [7.594, 3.362, 11.39], [3.278, 5.757, 9.074], [6.194, 7.919, 10.978], [4.517, 5.945, 16.623], [8.104, 3.951, 8.988], [0.556, 2.949, 8.978], [3.469, 4.04, 6.736], [0.68, 6.316, 15.185], [7.447, 10.14, 6.763], [2.927, 0.031, 12.315], [4.628, 2.931, 12.791], [6.28, 7.092, 13.832], [0.846, 5.589, 11.24], [0.601, 10.486, 17.753], [3.98, 4.497, 8.241], [5.157, 0.792, 7.594], [1.955, 5.532, 9.981], [7.552, 0.665, 10.712], [3.232, 0.909, 11.015], [7.414, 4.981, 6.7], [8.734, 10.107, 10.259], [9.306, 9.216, 11.511], [7.509, 7.062, 19.67], [2.691, 5.212, 19.622], [0.796, 1.153, 19.614], [2.437, 0.018, 19.656], [9.314, 7.998, 20.109], [6.084, 5.481, 19.526], [7.01, 3.663, 15.002], [4.2, 10.169, 17.73], [5.745, 7.942, 20.187], [9.01, 2.672, 20.054], [2.367, 9.54, 23.784], [2.401, 2.576, 20.097], [2.365, 2.855, 22.259], [0.636, 1.626, 16.234], [5.864, 8.104, 22.264], [7.841, 7.246, 15.088], [4.115, 6.701, 21.778], [5.95, 0.1, 19.467], [9.367, 9.536, 23.789], [7.615, 9.223, 21.972], [2.364, 1.479, 23.731], [7.665, 8.188, 18.042], [6.122, 0.764, 16.143], [4.117, 0.19, 23.356], [2.568, 9.512, 13.918], [7.518, 4.036, 19.509], [2.366, 6.73, 23.734], [0.616, 9.223, 21.969], [0.618, 6.702, 21.777], [8.852, 5.515, 19.484], [0.615, 3.973, 21.966], [5.865, 2.856, 22.259], [7.616, 0.189, 23.357], [2.363, 4.288, 23.785], [7.614, 6.703, 21.778], [2.04, 0.706, 15.151], [4.114, 1.452, 21.775], [7.616, 5.439, 23.357], [0.618, 1.451, 21.773], [9.366, 2.855, 22.258], [6.168, 5.666, 16.552], [5.867, 4.284, 23.788], [0.732, 5.072, 17.829], [4.115, 5.439, 23.36], [7.617, 1.451, 21.774], [7.743, 0.997, 19.75], [0.616, 5.439, 23.356], [9.366, 6.726, 23.732], [9.511, 9.178, 18.288], [4.116, 3.974, 21.971], [8.692, 5.442, 16.032], [9.366, 8.105, 22.263], [1.803, 8.606, 15.807], [4.119, 9.226, 21.967], [9.366, 1.475, 23.727], [9.56, 0.046, 19.906], [2.367, 8.106, 22.262], [4.172, 6.58, 19.74], [0.616, 0.19, 23.355], [2.548, 7.813, 19.995], [4.125, 1.102, 19.46], [0.982, 3.63, 15.571], [5.865, 9.533, 23.793], [4.249, 9.69, 14.952], [9.366, 4.286, 23.786], [3.58, 4.641, 16.81], [6.226, 9.767, 17.437], [8.02, 0.197, 17.904], [2.35, 3.802, 18.285], [5.867, 1.474, 23.726], [7.616, 3.974, 21.969], [5.863, 6.725, 23.734], [9.495, 8.34, 15.901], [0.546, 6.366, 19.56], [5.033, 6.611, 12.199], [3.746, 7.955, 13.192], [4.95, 8.052, 14.65], [2.368, 8.95, 18.003], [6.116, 2.6, 20.074], [8.889, 7.358, 13.402], [4.066, 1.196, 15.878], [4.199, 7.093, 17.753], [4.053, 6.518, 15.197], [0.51, 7.861, 18.126], [6.347, 8.439, 15.85], [2.634, 4.679, 14.307], [6.014, 2.011, 12.806], [7.536, 3.581, 17.604], [9.376, 1.409, 15.744], [7.561, 1.675, 14.885], [0.052, 5.038, 16.22], [3.678, 2.209, 17.834]]}, "structure_after_r2SCAN": {"cell_angstrom": [10.5, 10.5, 29.0], "elements": "Si Si O O O Si O Si Si O O Si O O Si O O O O O O Si O O Si Si Si Si O O O Si O O O O Si O Si O O O O O Si O O O Si O O Si O Si O O Si O O O Si O Si O O O O O Si O Si O Hf O Hf O O O O O O O O O Hf Hf Hf Hf O O O O O O O Hf Hf Hf O O O O O Hf Hf O O O O Hf O Hf O O O Hf O Hf Hf O Hf O O Hf O O O O Hf Hf Hf O Hf O O O O O Hf O Hf O O O O Lu Lu O Al Lu O O Lu O O O O Lu O O O Lu Al O", "tags": "11010011101110000100101101000010011000100000001101111100010111110011101111111111112121212122211211222122222122221212212212121221212111212111122211111111111111111111", "positions_angstrom": [[7.456, 4.423, 16.206], [5.737, 7.532, 9.523], [6.332, 1.3, 5.207], [1.566, 4.938, 12.499], [5.314, 8.679, 8.415], [4.929, 1.329, 6.061], [3.895, 2.29, 11.454], [8.895, 3.757, 10.448], [0.578, 7.826, 15.186], [9.841, 3.925, 6.934], [4.585, 4.501, 12.688], [7.485, 1.784, 11.897], [10.004, 0.402, 9.578], [1.359, 10.039, 5.454], [8.41, 9.022, 7.401], [3.289, 8.158, 5.634], [5.456, 6.79, 6.43], [9.887, 5.01, 10.739], [3.045, 9.826, 7.647], [9.927, 9.384, 6.972], [4.434, 6.495, 9.984], [8.284, 3.799, 7.396], [9.831, 2.495, 10.98], [0.626, 8.552, 13.619], [10.483, 0.13, 6.099], [10.039, 8.044, 12.393], [7.74, 1.018, 5.981], [6.879, 6.454, 7.125], [4.402, 2.863, 6.141], [0.426, 1.409, 6.969], [1.794, 1.234, 10.392], [3.821, 6.833, 6.413], [3.861, 0.31, 5.371], [3.911, 2.658, 14.204], [0.938, 2.376, 18.025], [8.003, 7.577, 6.796], [0.567, 2.962, 7.36], [3.082, 6.84, 7.891], [0.34, 1.711, 10.0], [7.867, 2.301, 6.968], [8.279, 9.181, 8.993], [9.19, 0.723, 5.228], [6.716, 6.516, 8.744], [3.444, 5.372, 5.787], [4.472, 10.071, 8.42], [1.948, 3.514, 6.786], [8.459, 1.229, 13.013], [4.146, 0.084, 9.919], [2.856, 9.693, 6.016], [0.495, 7.15, 11.453], [7.614, 3.358, 11.383], [3.289, 5.756, 9.064], [6.224, 7.924, 10.961], [4.683, 5.89, 16.551], [8.104, 3.951, 8.988], [0.556, 2.949, 8.978], [3.469, 4.04, 6.736], [0.83, 6.216, 15.113], [7.447, 10.14, 6.763], [2.948, -0.018, 12.281], [4.67, 2.875, 12.762], [6.398, 7.015, 13.764], [0.872, 5.573, 11.199], [0.733, 10.384, 17.659], [3.98, 4.497, 8.241], [5.157, 0.792, 7.594], [1.964, 5.498, 9.943], [7.573, 0.653, 10.684], [3.235, 0.887, 10.999], [7.414, 4.981, 6.7], [8.758, 10.096, 10.251], [9.351, 9.207, 11.502], [7.66, 6.925, 19.569], [2.852, 5.088, 19.556], [0.936, 1.036, 19.519], [2.575, -0.095, 19.565], [9.453, 7.857, 20.019], [6.226, 5.344, 19.437], [7.118, 3.631, 14.895], [4.342, 10.076, 17.661], [5.907, 7.805, 20.107], [9.156, 2.528, 19.96], [2.522, 9.389, 23.696], [2.548, 2.451, 20.017], [2.52, 2.705, 22.17], [0.775, 1.54, 16.166], [6.019, 7.954, 22.176], [7.942, 7.145, 15.029], [4.27, 6.55, 21.69], [6.098, -0.021, 19.398], [9.521, 9.385, 23.701], [7.77, 9.072, 21.883], [2.519, 1.329, 23.643], [7.806, 8.05, 17.942], [6.245, 0.684, 16.097], [4.272, 0.039, 23.268], [2.668, 9.425, 13.866], [7.656, 3.897, 19.404], [2.52, 6.579, 23.646], [0.77, 9.072, 21.88], [0.773, 6.551, 21.689], [8.994, 5.37, 19.384], [0.77, 3.822, 21.878], [6.02, 2.706, 22.17], [7.771, 0.038, 23.269], [2.518, 4.137, 23.697], [7.768, 6.552, 21.69], [2.164, 0.602, 15.099], [4.269, 1.301, 21.686], [7.771, 5.289, 23.269], [0.773, 1.3, 21.685], [9.52, 2.704, 22.17], [6.347, 5.634, 16.458], [6.022, 4.133, 23.7], [0.885, 4.963, 17.75], [4.27, 5.289, 23.271], [7.772, 1.3, 21.686], [7.906, 0.844, 19.668], [0.771, 5.288, 23.268], [9.521, 6.576, 23.643], [9.659, 9.046, 18.186], [4.271, 3.823, 21.882], [8.855, 5.332, 15.961], [9.52, 7.954, 22.174], [1.929, 8.501, 15.739], [4.273, 9.075, 21.879], [9.52, 1.324, 23.639], [9.715, -0.098, 19.82], [2.521, 7.955, 22.173], [4.325, 6.454, 19.655], [0.771, 0.039, 23.266], [2.709, 7.692, 19.913], [4.269, 0.984, 19.375], [1.151, 3.541, 15.514], [6.02, 9.383, 23.704], [4.372, 9.624, 14.873], [9.521, 4.135, 23.698], [3.778, 4.579, 16.785], [6.363, 9.665, 17.361], [8.164, 0.064, 17.816], [2.512, 3.703, 18.206], [6.021, 1.323, 23.638], [7.771, 3.823, 21.88], [6.018, 6.574, 23.645], [9.627, 8.224, 15.849], [0.68, 6.243, 19.472], [5.125, 6.531, 12.156], [3.841, 7.881, 13.139], [5.08, 8.004, 14.57], [2.525, 8.842, 17.93], [6.258, 2.468, 19.992], [8.997, 7.275, 13.353], [4.193, 1.117, 15.803], [4.389, 7.041, 17.685], [4.191, 6.466, 15.142], [0.665, 7.749, 18.051], [6.491, 8.392, 15.748], [2.721, 4.666, 14.23], [6.05, 1.965, 12.763], [7.634, 3.476, 17.493], [9.501, 1.384, 15.702], [7.675, 1.628, 14.853], [0.196, 4.935, 16.146], [3.828, 2.112, 17.76]]}, "run_times": ["melt and quench of 2 cells with the learned potential PET-MAD, 64 runs (164 atoms): 2,341 to 5,345 s each on 4 vCPUs (AMD EPYC, Intel Xeon).", "r²SCAN relaxation, 128 runs (164 atoms): 129 to 1,800 s each on 16 vCPUs (AMD EPYC, Intel Xeon).", "HSE06 single point, 4 runs (164 atoms): 453 to 1,175 s each on 16 vCPUs (AMD EPYC, Intel Xeon)."]}